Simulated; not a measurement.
{"formula": "CaMgSe2", "space_group": "P4/mmm", "property": "refractive index and optical absorption", "method": {"name": "r²SCAN by independent particles, moved to HSE06's gap, without excitons, local fields, phonons or spin–orbit coupling", "program": "dft", "known_error": "In our tests on 54 crystals with direct gaps over 1.2 eV, it missed the refractive index measured below the gap by 3% on average, while Abbe numbers were about a quarter too high, and absorption near the edge was often only half the measured."}, "notes": ["The onsets share the error of HSE06's gap. In our tests on 150 semiconductors to which it gave 1 to 4 eV, HSE06 missed the measured gap by 0.3 eV on average, and was up to about 1 eV too narrow in ionic ones.", "The remaining notes are on the crystal's structure and ground state.", "The gap in r²SCAN is typically 20 to 30% too narrow, by our tests."], "caution": "Some of these results are doubtful; see the notes after them.", "structure": {"cell": {"a": 4.052, "c": 5.735}, "sites": [["Ca", "1a", 0, 0, 0], ["Mg", "1d", 0.5, 0.5, 0.5], ["Se", "1b", 0, 0, 0.5], ["Se", "1c", 0.5, 0.5, 0]], "relaxed_in": "r²SCAN", "starting_structure": "a calculated one from the Alexandria database"}, "values": {"refractive_index_at_long_wavelengths": 2.39, "electronic_permittivity": 5.72, "refractive_index_at_589_nm": 2.56, "birefringence_at_long_wavelengths": 0.002, "birefringence_at_589_nm": 0.004, "abbe_number": null, "onset_of_direct_absorption_at_1_per_μm_eV": 2.35, "onset_above_band_gap_eV": 0.2, "onset_of_direct_absorption_at_10_per_μm_eV": 3.75, "direct_absorption_at_589_nm_per_μm": 0, "efficiency_of_an_ideal_solar_cell_0.5_μm_thick_by_direct_absorption_percent": 13.0}, "ground_state": {"method": "r²SCAN", "program": "dft", "energy_above_hull_meV_per_atom": 71, "magnetic_order": "none"}, "notes_on_the_results": {"notes": ["Every transition is moved up by 0.13 eV, which makes the least direct gap 2.29 eV, as in HSE06. The band gap in HSE06 is 2.15 eV, and without phonons nothing is absorbed between the two.", "The transition across r²SCAN's least direct gap, at Γ, is allowed: its Kane energy 2|p|²/m is 6.02 eV, as a mean over polarisations (5.7 across c and 6.7 along c). That is summed over the 3 transitions within about 0.03 eV of the lowest.", "The polarisations' onsets lie close together: their spread, from where one reaches 1 per μm to where all do, is 0.01 eV.", "Up to 9 eV, the mean ε₂, smoothed by 0.1 eV, has a peak of 12 at 5.2 eV.", "The mean index rises by 0.1388 from 656 to 486 nm, for an Abbe number of 11.3, which doesn't count, since the crystal absorbs at or near those wavelengths.", "Sunlight (AM1.5G) offers 11.5 mA/cm² above the band gap of 2.15 eV, of which a film 500 nm thick on a mirror, with no reflection at its front, absorbs 7.7 by direct transitions. With only the radiative loss of a perfect absorber with that gap, a film's efficiency would be 13.0%.", "Spin–orbit coupling, which is left out, narrows the least direct gap by 0.15 eV, and may move the onsets by as much."]}, "run_times": {"this_property": ["HSE06 single point with band energies (4 atoms, 108 k-points, bands at 1 k-point): 8 s on 16 vCPUs (AMD EPYC).", "r²SCAN single point with independent-particle optics (4 atoms, 245 k-points, 50 bands, k·p interpolation between the k-points): 28 s on 4 vCPUs (AMD EPYC).", "r²SCAN single point with independent-particle optics (4 atoms, 245 k-points, 1 k-point for the optics, 13 empty bands): 6 s on 4 vCPUs (AMD EPYC).", "Together these used 4.4 vCPU-minutes."]}}